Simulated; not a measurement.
{"formula": "Ti6CuZn", "space_group": "P4/mmm", "property": "a calculation that gave no result", "of": {"calculation": "the spins' linear response", "settings": {"transition": "Néel", "functional": "r2SCAN"}}, "method": {"name": "the spins' linear response, for the crystal as relaxed in r²SCAN", "program": "dft"}, "caution": "The crystal's structure or ground state is in some doubt; see the notes after the results.", "structure": {"cell": {"a": 3.989, "c": 7.976}, "sites": [["Ti", "1a", 0, 0, 0], ["Ti", "1b", 0, 0, 0.5], ["Ti", "4i", 0, 0.5, 0.247], ["Cu", "1c", 0.5, 0.5, 0], ["Zn", "1d", 0.5, 0.5, 0.5]], "relaxed_in": "r²SCAN", "starting_structure": "a calculated one from the Alexandria database"}, "ground_state": {"method": "r²SCAN", "program": "dft", "energy_above_hull_meV_per_atom": 74, "magnetic_order": "antiferromagnetic"}, "notes_on_the_results": {"notes": ["The calculation in r²SCAN gave no ordering temperature. The response couldn't be completed, as happens where a moment dies on the finer mesh or the state is unstable, so there are no values.", "The remaining notes are on the crystal's structure and ground state.", "DFT often gives a metal weak moments that the real one lacks, so this one's may not be real.", "In its magnetic order, a distortion strains the crystal by up to 0.3%, which is averaged out in the structure that is given."]}, "run_times": {"this_calculation": ["r²SCAN single point (16 atoms, 72 k-points, spin-polarised, light settings): 66 s on 4 vCPUs (Intel Xeon).", "r²SCAN single point with exchange couplings, stopped by an error (16 atoms, 500 k-points, spin-polarised): 16 min on 16 vCPUs (Intel Xeon).", "Together these used 4.4 vCPU-hours."]}}